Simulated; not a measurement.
{"formula": "Cd2(OH)3Cl", "space_group": "Pnma", "property": "refractive index and optical absorption", "method": {"name": "r²SCAN by independent particles, moved to HSE06's gap, without excitons, local fields, phonons or spin–orbit coupling", "program": "dft", "known_error": "In our tests on 54 crystals with direct gaps over 1.2 eV, it missed the refractive index measured below the gap by 3% on average, while Abbe numbers were about a quarter too high, and absorption near the edge was often only half the measured."}, "notes": ["The onsets share the error of HSE06's gap. In our tests on 31 oxides and halides of Zn, Cd, Ga, In, Ge, Sn or Sb, HSE06's gap was nearly always narrower than the measured one, by 0.55 eV on average.", "The remaining notes are on the crystal's structure and ground state.", "The gap in r²SCAN is typically 20 to 30% too narrow, by our tests."], "structure": {"cell": {"a": 6.806, "b": 7.456, "c": 9.932}, "sites": [["Cd", "4a", 0, 0, 0], ["Cd", "4c", 0.1861, 0.25, 0.2632], ["O", "4c", 0.1803, 0.25, 0.0278], ["O", "8d", 0.061, 0.5526, 0.7812], ["H", "4c", 0.3092, 0.25, 0.9873], ["H", "8d", 0.079, 0.0487, 0.7219], ["Cl", "4c", 0.1908, 0.25, 0.5394]], "relaxed_in": "r²SCAN", "starting_structure": "a calculated one from the Materials Project"}, "values": {"refractive_index_at_long_wavelengths": 1.68, "electronic_permittivity": 2.84, "refractive_index_at_589_nm": 1.71, "refractive_index_at_589_nm_by_polarisation": {"along a": 1.71, "along b": 1.7, "along c": 1.72}, "birefringence_at_long_wavelengths": 0.012, "birefringence_at_589_nm": 0.014, "abbe_number": 41, "onset_of_direct_absorption_at_1_per_μm_eV": 5.17, "onset_above_band_gap_eV": 1.4, "onset_of_direct_absorption_at_10_per_μm_eV": 5.68, "direct_absorption_at_589_nm_per_μm": 0, "efficiency_of_an_ideal_solar_cell_0.5_μm_thick_by_direct_absorption_percent": 0.0}, "ground_state": {"method": "r²SCAN", "program": "dft", "energy_above_hull_meV_per_atom": 0, "magnetic_order": "none"}, "notes_on_the_results": {"notes": ["Every transition is moved up by 1.10 eV, which makes the least direct gap 3.77 eV, as in HSE06. That is also its band gap.", "The transition across r²SCAN's least direct gap, at Γ, is forbidden or nearly so: its Kane energy 2|p|²/m is under 0.01 eV. The first transition at that point whose mean Kane energy is 1 eV or more lies 1.44 eV higher.", "Direct absorption that is under 1 per μm, but can still matter in a thick piece, begins at the least direct gap of 3.77 eV.", "Some polarisation reaches 1 per μm at 5.02 eV, and at 5.30 eV all of them do, a spread of 0.28 eV. By axis, it is first reached at 5.17 eV along a, 5.30 eV along b and 5.02 eV along c.", "Up to 11 eV, the mean ε₂, smoothed by 0.1 eV, has a peak of 2.8 at 9.5 eV."]}, "run_times": {"this_property": ["HSE06 single point with band energies (36 atoms, 24 k-points, bands at 4 k-points): 30 s on 32 vCPUs (AMD EPYC).", "r²SCAN single point with independent-particle optics (36 atoms, 36 k-points, 18-point k-mesh for the optics, 244 bands, k·p interpolation between the k-points): 2.4 min on 4 vCPUs (AMD EPYC).", "r²SCAN single point with independent-particle optics (36 atoms, 36 k-points, 1 k-point for the optics, 57 empty bands): 42 s on 4 vCPUs (AMD EPYC).", "Together these used 29 vCPU-minutes."]}}